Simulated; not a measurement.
{"formula": "Hf3SiO8", "space_group": "I-42m", "property": "thermal expansion", "method": {"name": "harmonic phonons by finite displacements in r²SCAN", "program": "Our DFT code for the forces and phonopy 4.13 for the interpolation, with our own scripts for the force constants and sums", "known_error": "In our tests of r²SCAN, 11 of 136 crystals with a measured structure had an imaginary mode, and in 7 crystals whose lowest mode was at 20i to 73i cm⁻¹, VASP's lay within 9 cm⁻¹ of it."}, "notes": ["Wavevectors q are in the reciprocal axes of the conventional cell.", "The values leave out spin–orbit coupling.", "The remaining notes are on the crystal's structure and ground state.", "The gap in r²SCAN is typically 20 to 30% too narrow, by our tests."], "structure": {"cell": {"a": 4.934, "c": 10.405}, "sites": [["Hf", "2a", 0, 0, 0], ["Hf", "4d", 0, 0.5, 0.25], ["Si", "2b", 0, 0, 0.5], ["O", "8i", 0.19, 0.19, 0.1614], ["O", "8i", 0.2026, 0.2026, 0.4162]], "relaxed_in": "r²SCAN", "starting_structure": "an ordered model of a disordered alloy, made by putting other elements into a structure from the Materials Project or the Crystallography Open Database and relaxing it with the learned potential PET-OMat"}, "values": {"mean_linear_expansion_at_300_K_1e-6_per_K": null}, "ground_state": {"method": "r²SCAN", "program": "our DFT code", "energy_above_hull_meV_per_atom": 58, "magnetic_order": "none"}, "notes_on_the_results": {"notes": ["No expansion was calculated, since the quasi-harmonic approximation needs every phonon to be real.", "There are imaginary modes at 2 of the 10 wavevectors that were calculated. The lowest calculated mode is 18i cm⁻¹ at the zone-boundary point q = (0, 0, 1). It has 76% of its kinetic energy on Hf and 20% on O, and moves the atoms mostly perpendicular to c. O moves furthest. So the crystal would probably distort at 0 K, unless zero-point motion prevents it. Heat can make such a structure stable, which harmonic phonons can't show."]}, "run_times": {"this_property": ["Our DFT code, r²SCAN single point, 15 runs (12 atoms, 128 k-points): 12 to 22 s each on 4 vCPUs (AMD EPYC), summing to 4.6 min.", "Our DFT code, r²SCAN single point, 101 runs: from 10 s (24 atoms, 64 k-points) to 65 s (48 atoms, 32 k-points) on 16 vCPUs (AMD EPYC), summing to 61 min.", "Our DFT code, r²SCAN DFPT permittivity and Born charges with their ground state (12 atoms, 75 k-points, further k-points of its own for the field's response): 8 s on 4 vCPUs (AMD EPYC).", "phonopy, phonon spectrum and thermal properties from given force constants (12 atoms): 7 s on 4 vCPUs (Intel Xeon).", "phonopy, phonon density of states from given force constants (12 atoms): 3 s on 4 vCPUs (AMD EPYC).", "Together these used 17 vCPU-hours."]}}